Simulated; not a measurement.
{"material": "amorphous Ni₅₈Zr₃₅Si₇", "family": "amorphous metals", "design": {"base": "Ni", "second": "Si", "second_percent": 7, "third": "Zr", "third_percent": 35, "fourth": null, "fourth_percent": 0}, "nominal_atomic_percent": {"Ni": 58.0, "Si": 7.0, "Zr": 35.0}, "method": "The learned potential PET-MAD-S 1.6 cooled 6 melts of about 100 atoms (starting temperature 2100 to 2400 K) at 23 to 26 K/ps, with its pressure corrected to DFT's, to 45% of their starting temperature, and then to 300 K in a few ps. r²SCAN then relaxed each glass's atoms and volume at 0 K. So fast a quench leaves more disorder than a real glass has, and the composition may really crystallise or unmix. VASP then calculated the cells in r²SCAN at one k-point, without spin. A cell counts as relaxed if no force is over 0.15 eV/Å. For the moduli, our DFT code relaxed the atoms of each cell further, to a tolerance of 0.01 eV/Å, in r²SCAN at one k-point, at VASP's volume and with spin treated as in VASP. In the cells that gave moduli, no atom moved by more than 0.06 Å. Our DFT code then relaxed the atoms again under each of six strains, at ±1%. A cell gives no moduli if an atom then moves by over 0.15 Å. The cells that stay elastic may be stiffer than the others. One k-point is coarse for a metal, so a finer mesh could move the moduli either way. The moduli are Voigt's averages, an upper bound. Neighbours are counted within the mean of their solid-angle shells, and their means are over the atoms. The mean bond length averages each kind of bond's median. In the list of neighbours alone, the pairs of Zr with any metal are instead counted up to the first minimum in each pair's radial distribution function, pooled over our metallic glasses: 3.74 Å for Ni–Zr and 4.18 Å for Zr–Zr. Those minima are broad, and cutoffs that were 0.1 Å shorter would lower the count around Zr by 2%. The longest of those pairs needn't touch. The solid-angle shells leave out a large atom's furthest neighbours, so the mean coordination number is under this list's average of 13.1, and the mean bond length is shorter than it would be over this list's pairs. Counts up to those minima weren't in the check against measurements. The formation energy is from the elements' crystals and molecules, whose runs had their own cutoff and k-meshes, with no correction.", "check_against_measurements": {"summary": "Against measurements on amorphous metals, this method's mean error, and its root-mean-square error in a change, were: density 3% high and 9% (31 cases); Young's modulus 9% low and 17% (58 cases, and 2 with no value). Over amorphous materials of all sorts, they were 1% high and 2% for 50 bond lengths, and 1% high and 13% for 53 coordination numbers. No formation energy or thermal conductivity was compared. Magnetisations were compared almost only for alloys rich in Fe, Co and Ni. The spins start parallel, so a dilute alloy can keep a moment here and really be no ferromagnet, as Co₄₅Y₅₅ did, with 0.12 T. Moduli for which DFT relaxed the atoms under strain, as here, weren't compared with measurements. In those that were, a learned potential proposed how the atoms shift, which relaxes them less fully, and so gives stiffer values. So this record's method is probably further below measured moduli, on average, than that comparison shows.", "properties": {"density": {"bar": "missed, with an error in a change of 9%, against a bar of 5.5% and 80% for predicting no change", "least_change_taken_as_resolved": "10%"}, "Young's modulus": {"bar": "unchecked", "least_change_taken_as_resolved": "22%"}}}, "density_g_per_cm3": {"mean": 7.673, "standard_error": 0.011, "cells": 6}, "youngs_modulus_gpa": {"mean": 97.979, "standard_error": 4.572, "cells": 5}, "mean_coordination": {"mean": 11.84, "standard_error": 0.067, "cells": 6}, "mean_bond_length_angstrom": {"mean": 2.734, "standard_error": 0.004, "cells": 6}, "formation_energy_ev_per_atom": {"mean": -0.407, "standard_error": 0.004, "cells": 6}, "reuss_lower_bound_on_youngs_modulus_gpa": 88.609, "neighbours": {"Ni": {"Ni": {"number": 5.034, "median_distance_angstrom": 2.549}, "Si": {"number": 0.658, "median_distance_angstrom": 2.365}, "Zr": {"number": 5.655, "median_distance_angstrom": 2.757}}, "Si": {"Ni": {"number": 5.452, "median_distance_angstrom": 2.365}, "Si": {"number": 0.143, "median_distance_angstrom": 2.499}, "Zr": {"number": 5.119, "median_distance_angstrom": 2.869}}, "Zr": {"Ni": {"number": 9.371, "median_distance_angstrom": 2.757}, "Si": {"number": 1.024, "median_distance_angstrom": 2.869}, "Zr": {"number": 6.143, "median_distance_angstrom": 3.387}}}, "notes_on_the_results": {"remarks": ["Cell 3 gave no elastic constants. An atom moved by over 0.15 Å under a strain of 1%, which doesn't count as elastic."]}, "run_times": ["tight r²SCAN relaxation in our DFT code, 6 runs (100 atoms): 29 to 117 s each on 16 vCPUs (AMD EPYC, Intel Xeon).", "r²SCAN relaxations in our DFT code at a strain of each sign, 32 runs (100 atoms): 49 to 153 s each on 16 vCPUs (AMD EPYC, Intel Xeon)."]}